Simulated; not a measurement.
{"formula": "Ba2LaGaS5", "space_group": "P-1", "property": "spin–orbit splittings at the band edges", "method": {"name": "r²SCAN with spin–orbit coupling", "program": "dft", "known_error": "In our tests on 11 semiconductors with no atom heavier than tellurium, r²SCAN's split-off energies were typically 5% under the measured ones (in Carrier and Wei, arXiv:cond-mat/0403409), while its gaps are usually too narrow, and its spin splittings have had only one test against measurement (Sakano et al., arXiv:1205.3005)."}, "notes": ["The bands, and so the gap, were made self-consistent with spin–orbit coupling, with no atom moved.", "The crystal has an inversion, which with time reversal keeps every level twofold, so no band's spins are split.", "Coordinates of k are in the reciprocal axes of the conventional cell.", "The remaining notes are on the crystal's structure and ground state.", "The gap in r²SCAN+rVV10 is typically 20 to 30% too narrow, by our tests."], "structure": {"cell": {"a": 7.063, "b": 8.651, "c": 9.284, "alpha": 104.33, "beta": 102.83, "gamma": 108.19}, "sites": [["Ba", "2i", 0.1314, 0.4761, 0.2994], ["Ba", "2i", 0.1744, 0.9946, 0.3028], ["La", "2i", 0.4925, 0.2317, 0.9945], ["Ga", "2i", 0.3006, 0.3681, 0.6823], ["S", "2i", -0.0093, 0.2366, 0.4912], ["S", "2i", 0.1952, 0.9045, 0.9482], ["S", "2i", 0.2, 0.4014, 0.9094], ["S", "2i", 0.4788, 0.6383, 0.6822], ["S", "2i", 0.4893, 0.1959, 0.6761]], "relaxed_in": "r²SCAN+rVV10", "starting_structure": "a guess, made by putting other elements into another crystal's structure, and relaxing or resizing it with learned potentials"}, "values": {"r²SCAN_gap_without_the_coupling_eV": 2.64, "r²SCAN_gap_with_the_coupling_eV": 2.62, "valence_top_at": "Γ", "conduction_bottom_at": "zone-boundary point k = (0.5, 0, −0.5)", "valence_spin_splitting_meV": 0, "valence_spin_splitting_coefficient_α_eV_Å": 0, "conduction_spin_splitting_meV": 0, "conduction_spin_splitting_coefficient_α_eV_Å": 0}, "ground_state": {"method": "r²SCAN+rVV10", "program": "dft", "energy_above_hull_meV_per_atom": 12, "magnetic_order": "none"}, "notes_on_the_results": {"notes": ["Without the coupling, neither edge is a threefold level that lies clear of the other bands, so no split-off energy is given.", "The remaining notes are on the crystal's structure and ground state.", "The crystal lies 12 meV per atom above another structure of this formula, one from our own calculations in space group Ima2."]}, "run_times": {"this_property": ["r²SCAN single point (18 atoms, 24 k-points): 19 s on 4 vCPUs (AMD EPYC).", "r²SCAN single point (18 atoms, 80 k-points): 10 s on 16 vCPUs (AMD EPYC).", "r²SCAN single point with band energies, 3 runs (18 atoms, 24 k-points): from 8 s (bands at 15 k-points) to 17 s (bands at 93 k-points) on 16 vCPUs (AMD EPYC), summing to 34 s.", "r²SCAN+SOC single point with band energies (18 atoms, 24 k-points, with a search for the band edges over many further k-points): 31 s on 16 vCPUs (AMD EPYC).", "Together these used 21 vCPU-minutes."]}}